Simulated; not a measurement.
{"subject": "Diffusion of one Au adatom on bare AlN(10-10)", "series": ["Adatoms on bare AlN(10-10), in which the adatom changes", "Au adatoms on bare faces of compounds and semiconductors, in which the substrate changes"], "substrate": "The cell has Al₄₈N₄₈ and one adatom, in 10.56 × 9.95 Å at 118°, and is 24.4 Å high. The slab was cut from the bulk crystal, with 4 bilayers and a bare, relaxed back. The lowest 2 are held. Its lattice constants are r²SCAN+rVV10's. The clean slab was relaxed in each semilocal method, also from one random shake, which found nothing lower by over 0.02 eV.", "method": {"r²SCAN+rVV10": "Plane-wave PAW in the DFT code, with a cutoff of 510 eV (the middle of a smooth one), 2 × 2 k-points centred on Γ, Gaussian smearing of 0.01 eV extrapolated to zero, and a dipole correction. Spin is collinear, with a free moment. Each site and saddle is converged to 0.03 eV/Å on DFT's own forces, and each saddle's DFT curvature along its path is negative or nearly zero, unless a doubt says otherwise. Forces had an SCF tolerance of 1e-6 eV an atom, which is looser than the default. Each energy had the default, and the program's search for lower electronic states.", "rev-vdW-DF2": "Converged in the same way in the same cell, with a cutoff of 510 eV. Its points began at r²SCAN+rVV10's, and it had no search of its own for other sites or paths.", "PBEsol": "Converged in the same way in the same cell, with a cutoff of 510 eV. Its points began at r²SCAN+rVV10's, and it had no search of its own for other sites or paths.", "HSE06+D3(BJ)": "Single points on r²SCAN+rVV10's structures, at 510 eV, with the search for lower electronic states. D3 has its published weights, under which its coefficients can jump along a path, so the barriers are HSE06's without it. Only each route's highest saddle was repeated.", "search": "The learned potential PET-MAD-S v1.6.0 and then PET-OMAD-S v1.0.0, corrected to this case's 42 r²SCAN+rVV10 points, proposed the structures. From 14 unlike places it found 4 sites and traced 4 paths between sites. Exchange with the surface's atoms isn't covered. Every energy here is DFT's, but which sites a saddle joins, and the stability of each point in other directions, rest on that corrected potential. Routes that stop at a minimum beneath the surface weren't sought.", "left_out": "The energies have no zero-point or thermal part, and no spin–orbit coupling. The cell is neutral, and the surface has no defects but those named."}, "known_errors": ["Against 87 measured barriers on flat faces, mostly of metals, r²SCAN+rVV10's median error is 26% (0.08 eV), more often too high than too low, which misses our mark of 20%. Between cases that share an adatom or a substrate and differ by over 0.1 eV, it has the right order in 169 of 186 pairs, with a mean error of 47% of the mean difference. The measurements have errors too, and those of different laboratories sometimes differ severalfold. Only 9 of them aren't on metals (Ge(001), Si(001), TiO2(110), graphene), and there the median error is 31% (0.09 eV), or 26% in PBEsol.", "Against 26 measured adsorption energies of metal atoms, nearly all on metals, r²SCAN+rVV10's median error is 26% (0.53 eV; always guessing the measured median gives 15%), and it binds too strongly in 21. That misses our mark of 10%.", "A harder search from other starts, begun on another potential, was made for 19 random cases of this sort (4 slower ones, on the less symmetric faces above all, had not ended, and may do worse). It changed 1 of 18 barriers by over 0.03 eV (+0.12 eV), and 3 more had a value in only one of the searches. Rearranged structures are only met by chance, and it met one over 0.1 eV below the usual search's lowest in 4 of those cases. In one its lowest site was 0.1 eV (3%) lower.", "Thicker or wider slabs of this sort weren't tried with an adatom."], "meanings": "An adsorption energy is from the clean slab and the free atom, and is negative where the atom binds. A barrier for hopping is the highest saddle on the lowest route that was found from the adatom's lowest site to a copy of it, less that site's energy. A structure counts as rearranged, and not as a site, if an atom of the slab has left its place, or if the adatom lies over 2 Å below where it would touch the slab from above (by covalent radii).", "energies_eV": {"barrier for hopping, in the easiest direction": {"r²SCAN+rVV10": 0.558, "rev-vdW-DF2": 0.369, "PBEsol": 0.409, "HSE06": 0.656}, "barrier for hopping, in any other direction": {"r²SCAN+rVV10": 0.748, "rev-vdW-DF2": 0.698, "PBEsol": 0.762, "HSE06": 0.657}, "adsorption energy": {"r²SCAN+rVV10": -2.431, "rev-vdW-DF2": -2.142, "PBEsol": -2.296, "HSE06+D3(BJ)": -2.191}}, "agreement_between_methods": ["The barrier for hopping spans 0.287 eV among these 4 methods, or 58% of their mean size.", "The adsorption energy spans 0.289 eV among these 4 methods, or 13% of their mean size.", "They agree on the sign of each energy that more than one of them gives."], "rates_per_second": {"about": "At 25, 100, 250 and 400 °C, for crossing one copy of that saddle from the site that its barrier counts from, by transition-state theory with no tunnelling or recrossing. Every method takes r²SCAN+rVV10's prefactors, which treat the adatom alone, on a held slab, as a quantum harmonic oscillator. The prefactors haven't been checked against measurements, and an error of 0.1 eV in a barrier changes a rate 49-fold at 25 °C and 5.6-fold at 400 °C.", "hopping, in the easiest direction": {"prefactor": "3.9e12, 3.9e12, 3.9e12, 3.9e12 (from vibrations of 1.1, 2.5 and 3.1 THz at the site, and 0.9 and 2.6 THz across the saddle)", "r²SCAN+rVV10": "1.5e3, 1.1e5, 1.6e7, 2.6e8", "rev-vdW-DF2": "2.3e6, 4.1e7, 1.1e9, 6.7e9", "PBEsol": "4.8e5, 1.2e7, 4.5e8, 3.4e9", "HSE06": "3.2e1, 5.4e3, 1.9e6, 4.8e7", "fastest_over_slowest": "7.1e4, 7.5e3, 5.8e2, 1.4e2"}, "hopping, in any other direction": {"prefactor": "3.6e12, 3.6e12, 3.6e12, 3.6e12 (from vibrations of 1.1, 2.5 and 3.1 THz at the site, and 0.7 and 3.3 THz across the saddle)", "r²SCAN+rVV10": "8.2e-1, 2.8e2, 2.2e5, 9.0e6", "rev-vdW-DF2": "5.7e0, 1.3e3, 6.8e5, 2.1e7", "PBEsol": "4.7e-1, 1.8e2, 1.6e5, 7.1e6", "HSE06": "2.8e1, 4.8e3, 1.7e6, 4.3e7", "fastest_over_slowest": "60, 26, 10, 6.1"}}, "routes_in_r²SCAN+rVV10": {"barrier for hopping, in the easiest direction": "The route runs along [1-210]. On the corrected potential the route has 1 move, of 3.1 Å, and advances by (2.7, 1.5) Å.", "barrier for hopping, in any other direction": "The route runs across [1-210]. On the corrected potential the route has 2 moves, of 2.2 and 2.8 Å, and advances by (2.3, -4.4) Å."}, "sites_and_saddles_in_r²SCAN+rVV10": {"lowest site": {"nearest_neighbours_A": "1 N at 2.21, 1 Al at 2.50", "height_over_the_clean_slab's_outermost_atom_A": 1.74, "most_displaced_atom_of_the_slab": "Al, by 0.22 Å", "adatom's_Bader_charge_e": -0.37, "adatom's_Hirshfeld_moment_muB": 0.59, "cell's_moment_muB": 1.0, "highest_filled_and_lowest_empty_level_at_the_sampled_k_points_from_the_vacuum_eV": {"r²SCAN+rVV10": [-5.23, -3.88], "HSE06+D3(BJ)": [-5.33, -3.49]}, "atoms_around_the_adatom_A": "Au 0.00 0.00 0.00; N 0.65 -1.22 -1.72; Al -0.85 1.60 -1.73; Al 1.75 0.08 -2.53; Al -1.05 -1.41 -2.53; N 0.83 1.73 -2.60; N -1.90 0.27 -2.60; Al 1.49 -2.80 -1.92; N 3.38 0.25 -1.73; N -2.09 -2.67 -1.73; N -1.70 3.18 -1.73; Al 1.85 3.09 -1.93; Al -3.60 0.18 -1.93"}, "saddle of the hop in the easiest direction": {"energy_over_the_lowest_site_eV": 0.558, "nearest_neighbours_A": "1 Al at 2.64, 1 Al at 2.67, 1 N at 2.74, 1 Al at 2.84", "height_over_the_clean_slab's_outermost_atom_A": 1.7, "most_displaced_atom_of_the_slab": "Al, by 0.16 Å", "adatom's_Bader_charge_e": -0.5, "adatom's_Hirshfeld_moment_muB": 0.39, "cell's_moment_muB": 1.0, "highest_filled_and_lowest_empty_level_at_the_sampled_k_points_from_the_vacuum_eV": {"r²SCAN+rVV10": [-5.53, -5.02], "HSE06+D3(BJ)": [-5.71, -4.7]}, "adatom's_rough_share_of_the_motion_along_the_path": 0.97, "atoms_around_the_adatom_A": "Au 0.00 0.00 0.00; Al -1.90 0.45 -1.77; Al 0.73 1.85 -1.77; N -0.26 0.55 -2.68; Al 0.62 -1.11 -2.54; N -0.44 -2.36 -1.71; N 2.26 -0.92 -1.71; N -2.79 2.00 -1.72; N -0.06 3.45 -1.72; N -2.98 -0.90 -2.51; N 2.45 2.00 -2.51; Al -2.12 -2.58 -2.46; Al 3.37 0.35 -2.46"}, "saddle of the hop in another direction": {"energy_over_the_lowest_site_eV": 0.748, "nearest_neighbours_A": "1 N at 2.16, 1 Al at 2.99", "height_over_the_clean_slab's_outermost_atom_A": 2.0, "most_displaced_atom_of_the_slab": "N, by 0.14 Å", "adatom's_Bader_charge_e": -0.28, "adatom's_Hirshfeld_moment_muB": 0.7, "cell's_moment_muB": 1.0, "highest_filled_and_lowest_empty_level_at_the_sampled_k_points_from_the_vacuum_eV": {"r²SCAN+rVV10": [-4.81, -3.54], "HSE06+D3(BJ)": [-4.83, -3.24]}, "adatom's_rough_share_of_the_motion_along_the_path": 0.88, "atoms_around_the_adatom_A": "Au 0.00 0.00 0.00; N 0.14 -0.26 -2.14; Al 0.98 -1.84 -2.14; Al 1.26 1.03 -2.82; Al -1.56 -0.47 -2.82; Al -1.37 2.57 -2.13; N 2.88 1.20 -2.02; N -2.60 -1.72 -2.01; N 0.33 2.67 -2.84; N -2.41 1.21 -2.84"}}, "clean_surface": {"band_edges_on_a_Γ_centred_2x2_mesh_from_the_vacuum_eV": {"r²SCAN+rVV10": [-5.83, -2.68], "HSE06+D3(BJ)": [-6.3, -2.43]}, "the_same_at_the_k_points_of_the_adatom's_runs,_which_can_miss_the_edges": {"r²SCAN+rVV10": [-5.83, -2.68], "HSE06+D3(BJ)": [-6.3, -2.43]}}, "free_atom": {"moment_muB": {"r²SCAN+rVV10": 1.0, "rev-vdW-DF2": 1.0, "PBEsol": 1.0, "HSE06+D3(BJ)": 1.0}}, "run_times": ["r²SCAN+rVV10 relaxation of a clean slab (96 atoms): 56 s on 16 vCPUs (AMD EPYC).", "search for sites and paths on the learned potential PET-MAD-S v1.6.0 (97 atoms): 162 s on 8 vCPUs (Intel Xeon).", "r²SCAN+rVV10 single points that steer the search in the DFT code, 9 runs (97 atoms): 38 to 202 s each on 16 vCPUs (AMD EPYC, AMD EPYC 9755, Intel Xeon, Intel Xeon 6975P-C, Intel Xeon Platinum 8488C).", "search for sites and paths on the learned potential PET-OMAD-S v1.0.0, corrected to the DFT points so far, 4 runs (97 atoms): 162 to 399 s each on 8 vCPUs (AMD EPYC, Intel Xeon).", "r²SCAN+rVV10 points that settle a minimum, and its search for lower states, in the DFT code (97 atoms): 198 s on 16 vCPUs (AMD EPYC).", "r²SCAN+rVV10 points that settle a saddle, and its search for lower states, in the DFT code, 4 runs (97 atoms): 196 to 910 s each on 16 vCPUs (AMD EPYC 9755, Intel Xeon).", "r²SCAN+rVV10 single point of a clean slab, with the search for lower states, in the DFT code (96 atoms): 42 s on 16 vCPUs (AMD EPYC).", "r²SCAN+rVV10 states of a free atom in the DFT code (1 atoms): 33 s on 8 vCPUs (AMD EPYC).", "r²SCAN+rVV10 single point of a clean slab, for its band edges, in the DFT code (96 atoms): 10 s on one H200.", "r²SCAN+rVV10 single points for the adatom's vibrations in the DFT code, 3 runs (97 atoms): 227 to 385 s each on 16 vCPUs (AMD EPYC 9755, Intel Xeon).", "rev-vdW-DF2 relaxation of a clean slab, 2 runs (96 atoms): 24 to 69 s each on 16 vCPUs (AMD EPYC).", "rev-vdW-DF2 single point of a clean slab, with the search for lower states, in the DFT code (96 atoms): 47 s on 16 vCPUs (AMD EPYC).", "rev-vdW-DF2 states of a free atom in the DFT code (1 atoms): 26 s on 8 vCPUs (AMD EPYC).", "rev-vdW-DF2 points that settle a minimum, and its search for lower states, in the DFT code (97 atoms): 162 s on 16 vCPUs (AMD EPYC).", "rev-vdW-DF2 points that settle a saddle, and its search for lower states, in the DFT code, 3 runs (97 atoms): 116 to 351 s each on 16 vCPUs (AMD EPYC).", "PBEsol relaxation of a clean slab, 2 runs (96 atoms): 17 to 50 s each on 16 vCPUs (AMD EPYC).", "PBEsol single point of a clean slab, with the search for lower states, in the DFT code (96 atoms): 44 s on 16 vCPUs (AMD EPYC).", "PBEsol states of a free atom in the DFT code (1 atoms): 11 s on 8 vCPUs (AMD EPYC).", "PBEsol points that settle a minimum, and its search for lower states, in the DFT code (97 atoms): 438 s on 16 vCPUs (Intel Xeon).", "PBEsol points that settle a saddle, and its search for lower states, in the DFT code, 3 runs (97 atoms): 439 to 479 s each on 16 vCPUs (Intel Xeon).", "HSE06+D3(BJ) single point of a clean slab, with the search for lower states, in the DFT code (96 atoms): 28 s on one H100.", "HSE06+D3(BJ) states of a free atom in the DFT code (1 atoms): 36 s on 8 vCPUs (AMD EPYC).", "HSE06+D3(BJ) single point of a clean slab, for its band edges, in the DFT code (96 atoms): 8 s on one H100.", "HSE06+D3(BJ) single points, with the search for lower states, in the DFT code (97 atoms): 72 s on one H100."]}